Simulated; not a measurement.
{"formula": "La6Al2GeS14", "space_group": "P3", "property": "Seebeck coefficient against doping and temperature", "of": {"carriers": "electrons"}, "method": {"name": "Boltzmann equation at a constant relaxation time, on HSE06's bands with spin–orbit coupling, as our own script fitted them to its levels and r²SCAN's", "program": "The DFT code and BoltzTraP2 26.3.1", "known_error": "In our only tests with gaps over 1 eV in r²SCAN, on three oxides and TiCoSb, whose gaps reach 2.2 eV, it fell short of all 14 measured coefficients, typically by a third. Our checks add no k-points between the lines that a note describes, so a value can occasionally be off by several times what they show, above all where many bands cross near an edge, as in a supercell."}, "notes": ["Each mass is that of one parabolic band with as many electrons and the same conductivity or Seebeck coefficient.", "The values without an axis are for grains of all orientations side by side.", "While one sign of carrier conducts, the coefficient depends on how the relaxation time changes with energy, and not on its length. The second set of values has scattering in proportion to the density of states, which in doped crystals missed measurements by more, nearly always falling short, and sometimes had the wrong sign.", "The highest power factor is sought among the dopings of 10¹⁷ to 10²¹ per cm³ that give the coefficient the carriers' own sign, and leave the Fermi level within 0.5 eV of the gap.", "Doping only moves the Fermi level in the static crystal's bands, which is crude at 10²¹ per cm³. Phonon drag and polarons are left out, and whether the crystal can be so doped or so heated isn't calculated.", "The remaining notes are on the crystal's structure and ground state.", "The gap in r²SCAN is typically 20 to 30% too narrow, by our tests."], "values": {"net_doping_per_cm3": [1e+18, 1e+19, 1e+20, 1e+21], "seebeck_coefficient_microvolt_per_K": {"300 K": [-553, -358, -185, -62], "600 K": [-664, -466, -273, -93], "900 K": [-705, -507, -309, -114]}, "seebeck_coefficient_with_scattering_by_density_of_states_microvolt_per_K": {"300 K": [-474, -278, -96, -49], "600 K": [-586, -388, -199, -69], "900 K": [-650, -452, -258, -92]}, "seebeck_coefficient_by_axis_microvolt_per_K": {"a": {"300 K": [-535, -339, -160, -42], "600 K": [-639, -441, -248, -82], "900 K": [-689, -491, -294, -111]}, "c": {"300 K": [-578, -383, -215, -74], "600 K": [-687, -490, -294, -100], "900 K": [-717, -519, -320, -117]}}, "conductivity_over_relaxation_time_1e18_per_ohm_m_s": {"300 K": [0.029, 0.28, 2.6, 17], "600 K": [0.02, 0.2, 1.9, 14], "900 K": [0.016, 0.16, 1.5, 12]}, "conductivity_over_relaxation_time_by_axis_1e18_per_ohm_m_s": {"a": {"300 K": [0.025, 0.25, 2.1, 9.3], "600 K": [0.014, 0.14, 1.3, 8.1], "900 K": [0.01, 0.1, 0.97, 7.0]}, "c": {"300 K": [0.036, 0.36, 3.5, 32], "600 K": [0.032, 0.31, 3.1, 27], "900 K": [0.027, 0.27, 2.6, 23]}}, "fermi_level_above_the_conduction_band_bottom_eV": {"300 K": [-0.1, -0.04, 0.03, 0.15], "600 K": [-0.27, -0.15, -0.03, 0.14], "900 K": [-0.47, -0.29, -0.11, 0.11]}, "conductivity_mass_in_electron_masses": {"300 K": [0.98, 0.99, 1.1, 1.7], "600 K": [1.4, 1.4, 1.5, 2.0], "900 K": [1.8, 1.8, 1.8, 2.3]}, "seebeck_mass_in_electron_masses": {"300 K": [1.6, 1.6, 1.8, 2.1], "600 K": [1.9, 1.9, 1.9, 1.7], "900 K": [1.7, 1.7, 1.7, 1.4]}, "highest_power_factor_over_relaxation_time_1e10_W_per_m_K2_s": {"300 K": 11, "600 K": 19, "900 K": 21}, "doping_at_that_power_factor_per_cm3": {"300 K": 4e+20, "600 K": 4e+20, "900 K": 4e+20}, "seebeck_coefficient_at_that_power_factor_microvolt_per_K": {"300 K": -119, "600 K": -174, "900 K": -186}, "gap_of_these_bands_eV": 2.93}, "structure": {"cell": {"a": 10.289, "c": 5.936}, "sites": [["La", "3d", 0.102, 0.2993, 0], ["La", "3d", 0.4598, 0.4321, 0.5129], ["Al", "1a", 0, 0, 0.586], ["Al", "1b", "1/3", "2/3", 0.7409], ["Ge", "1c", "2/3", "1/3", 0.0893], ["S", "1a", 0, 0, 0.2146], ["S", "1c", "2/3", "1/3", 0.7216], ["S", "3d", 0.1026, 0.5805, 0.9676], ["S", "3d", 0.1825, 0.4351, 0.512], ["S", "3d", 0.231, 0.1462, 0.7311], ["S", "3d", 0.4407, 0.1857, 0.2361]], "relaxed_in": "r²SCAN", "starting_structure": "a guess, made by putting other elements into another crystal's structure, and relaxing or resizing it with learned potentials"}, "ground_state": {"method": "r²SCAN", "program": "dft", "energy_above_hull_meV_per_atom": 1, "magnetic_order": "none"}, "notes_on_the_results": {"notes": ["The bands are r²SCAN's, corrected by a fit to HSE06's own levels at 33 k-points. Near the edges the fit misses a point that is left out of it by about 7 meV, on average.", "The bands have a gap of 2.93 eV, against a gap of 2.41 eV in r²SCAN with spin–orbit coupling. HSE06 places f bands only roughly, so these results would be unreliable if the narrow f bands of La lay near a band edge, which this calculation doesn't tell.", "Within 0.3 eV of their bottom, the conduction bands have minima at a point near k = (0.67, −0.33, 0.02) (2 valleys), at L (one valley, 0.10 eV higher) and at a point near k = (0.67, −0.33, 0.22) (2 valleys, 0.29 eV higher). Here k is in the reciprocal axes of the conventional cell. Valleys with a barrier of under 15 meV between them count as one. Where two bands cross, the interpolation can make the crossing look like a valley.", "The sums count the calculated bands' states within 1.2 eV of the band edges, with BoltzTraP2's limit on the Fermi function's argument (fd._FD_XMAX) set to 60. For the second set, our script finds the mean squared velocity at each energy in bins of 0.005 meV, on up to eight randomly shifted k-meshes.", "BoltzTraP2 interpolated the bands from 633 k-points that symmetry leaves distinct, and misses further points near the edges by about 2 meV. The crystal's lattice planes lie up to 8.9 Å apart, so each k-point near a band edge was put on a line of 16 across the zone, at right angles to those planes. As a check, the sums were repeated with lines of half as many, with other random shifts. That changes the given tables of Seebeck coefficients and conductivities by 2% or less, with a coefficient's size taken as at least 86 μV/K and at most 500."]}, "run_times": {"this_property": ["r²SCAN+SOC single point with band energies, 6 runs (23 atoms, 24 k-points): from 44 s (bands at 3 k-points) to 91 s (bands at 22 k-points) on 16 vCPUs, summing to 6.7 min.", "Gaussian-process model of a hybrid's correction to the bands, 3 runs: 1 to 3 s each on 4 vCPUs (Intel Xeon), summing to 5 s.", "HSE06+SOC single point with band energies, 3 runs (23 atoms, 9 k-points, light settings): from 4.6 min (bands at 9 k-points) to 9.0 min (bands at 12 k-points) on 32 vCPUs, summing to 22 min.", "r²SCAN+SOC single point with band energies, 7 runs (23 atoms, 24 k-points, bands at 70 k-points): 2.0 to 10 min each on 16 vCPUs (Intel Xeon), summing to 41 min.", "BoltzTraP2, band interpolation and Boltzmann transport, 2 runs (23 atoms, 42 bands): 57 s (249 irreducible k-points) and 58 s (633 irreducible k-points) on 4 vCPUs (AMD EPYC).", "BoltzTraP2, band interpolation and search for valleys (23 atoms, 42 bands, 149 irreducible k-points): 4 s on 4 vCPUs (AMD EPYC).", "Together these used 25 vCPU-hours."]}}